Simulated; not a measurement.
{"formula": "VTe4I", "space_group": "P-1", "property": "one free layer's structure and bands, and the energy to peel it off the crystal", "method": {"name": "r²SCAN+rVV10, with HSE06 for the gap that is marked so", "program": "dft", "known_error": "In our tests its exfoliation energies lay within the wide scatter of measurements for three crystals and 35% under the one measurement for a fourth, the gaps of 11 monolayers were on average a fifth narrower than tunnelling spectra give on a substrate (which itself narrows them), and the ionisation energies of three dichalcogenides were within 0.15 eV of the usual values on a substrate, so that with the narrow gaps their affinities came out 0.4 to 0.6 eV too large, while wide-gap BN's ionisation energy was 1.5 eV too small. Those tests were all without HSE06."}, "notes": ["Here k is in the reciprocal vectors of the layer's cell.", "The layer's other figures leave out spin–orbit coupling.", "The shortest contact between the crystal's layers is Te–Te.", "The layer was relaxed with about 14 Å of vacuum between its images, keeping its symmetry, and wasn't tested for distortions or unstable vibrations. Its cell is converged to about 0.3% by its stress, with any steps made between relaxations in fixed cells.", "The space group and the ground state are the bulk crystal's, as are the sizes of the errors in the later notes, though their warnings about the method hold for the layer too."], "caution": "Some of these results are doubtful; see the notes after them.", "values": {"exfoliation_energy_meV_per_Å2": 18.2, "exfoliation_energy_meV_per_atom": 84, "layer_band_gap_eV": 0.59, "layer_gap_is_direct": false, "layer_least_direct_gap_eV": 0.87, "layer_valence_top_at": "k = (0, 0.5)", "layer_conduction_bottom_at": "a point near k = (0.29, −0.12)", "layer_band_gap_hse06_eV": 0.86, "layer_band_gap_with_spin_orbit_eV": 0.51, "layer_ionisation_energy_eV": 5.1, "layer_electron_affinity_eV": 4.51, "layer_magnetic_order": "none", "layer_thickness_between_outermost_nuclei_Å": 4.36, "layer_strain_when_freed_percent": {"least": -1.0, "greatest": -0.1}, "layer_spacing_in_the_crystal_Å": 6.84, "shortest_contact_between_layers_Å": 3.74}, "structure": {"free_layer": {"layer_group_in_its_standard_setting": "cmme", "cell": {"a": 6.468, "b": 9.034, "gamma": 110.98}, "columns": ["element", "x", "y", "height_Å"], "atoms": [["V", 0.25, 0.0, 0.0], ["V", 0.75, 0.0, 0.0], ["Te", 0.0313, 0.0627, -2.18], ["Te", 0.4687, 0.9373, -2.18], ["Te", 0.6174, 0.2347, -1.014], ["Te", 0.8826, 0.7653, -1.014], ["Te", 0.1174, 0.2347, 1.014], ["Te", 0.3826, 0.7653, 1.014], ["Te", 0.5313, 0.0627, 2.18], ["Te", 0.9687, 0.9373, 2.18], ["I", 0.25, 0.5, -1.39], ["I", 0.75, 0.5, 1.39]], "relaxed_in": "r²SCAN+rVV10"}, "bulk_crystal": {"cell": {"a": 6.488, "b": 7.797, "c": 9.079, "alpha": 110.33, "beta": 110.52, "gamma": 100.83}, "sites": [["V", "2i", 0.2505, 0.0025, 0.0012], ["Te", "2i", 0.0532, 0.8525, 0.174], ["Te", "2i", 0.1639, 0.3202, 0.1913], ["Te", "2i", 0.3192, 0.8434, 0.7058], ["Te", "2i", 0.3951, 0.6844, 0.9386], ["I", "2i", 0.3267, 0.1898, 0.5735]], "relaxed_in": "r²SCAN+rVV10", "starting_structure": "a calculated one from the Open Quantum Materials Database"}}, "ground_state": {"method": "r²SCAN+rVV10", "program": "dft", "energy_above_hull_meV_per_atom": 99, "magnetic_order": "none"}, "notes_on_the_results": {"notes": ["Where the edges lie is less sure than the gap, since other valleys may come close.", "In HSE06, by the DFT code, at the same positions and without spin–orbit coupling, the layer's gap is 0.86 eV, indirect by 0.26 eV. The crystal's gap in HSE06 is 0.82 eV.", "In the DFT code's r²SCAN+rVV10, the layer's gap is 0.51 eV with spin–orbit coupling and 0.59 eV without.", "The remaining notes are on the crystal's structure and ground state.", "Another structure of this formula, one built by analogy with a form of TaTe₄I, in space group P-1 too, with much the same sites but 4% larger in volume, lies 11 meV per atom below the crystal.", "In r²SCAN+rVV10, a gap as narrow as this crystal's is often half the real one, or less."]}, "run_times": {"this_property": ["r²SCAN+rVV10 single point, 11 runs (12 atoms): from 8 s to 31 s (both of those: 120 k-points) on 16 vCPUs, summing to 3.0 min.", "r²SCAN+rVV10 single point, 2 runs (12 atoms): 23 s (12 k-points) and 35 s (25 k-points, cell with vacuum) on 4 vCPUs (Intel Xeon).", "r²SCAN+rVV10 relaxation in a fixed cell, 5 runs (12 atoms, 20 k-points, cell with vacuum): from 18 s to 29 s (both of those: 6 steps) on 16 vCPUs (Intel Xeon), summing to 1.9 min.", "r²SCAN+rVV10 single point with band energies, 6 runs (12 atoms, cell with vacuum): from 10 s (24 k-points, bands at 28 k-points) to 35 s (25 k-points, bands at 62 k-points) on 16 vCPUs, summing to 1.9 min.", "HSE06 single point with band energies, 2 runs (12 atoms): 36 s (9 k-points, bands at 6 k-points, cell with vacuum) and 64 s (45 k-points, bands at 7 k-points) on 32 vCPUs (Intel Xeon).", "HSE06 single point, 2 runs (12 atoms): 21 s (9 k-points, cell with vacuum) and 35 s (45 k-points) on 32 vCPUs (Intel Xeon).", "r²SCAN+rVV10+SOC single point with band energies (12 atoms, 12 k-points, bands at 13 k-points): 18 s on 16 vCPUs (AMD EPYC).", "Together these used 3.3 vCPU-hours."]}}